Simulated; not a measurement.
{"material": "amorphous Be₀.₉Ti₀.₁O₀.₉₄N₀.₁ on GaN", "family": "amorphous insulators on GaN and silicon carbide", "design": {"channel": "GaN", "host": "Be", "guest": "Ti", "share": 0.1, "nitrogen": 0.1}, "what": "one periodic stack of amorphous Be₀.₉Ti₀.₁O₀.₉₄N₀.₁ and GaN(0001), with two interfaces", "formula": "Be63Ga120Ti7H18N128O74", "method": "Quenched from the melt with the learned potential PET-MAD, and partly relaxed in r²SCAN with the channel's inner planes held. The barriers use this stack's line-up, HSE06 edges for the channel, and dielectric-dependent PBE0 edges for the vibrating glass. The channel is two mirrored halves, whose backs are capped with hydrogen and face each other across a gap.", "check_against_measurements": {"summary": "Barriers for holes were compared with 18 photoemission values from three groups, mostly of simple oxides on GaN. A change of insulator within one group's values was 0.63 eV off, against 1.03 eV for predicting no change, but among the metal oxides alone it was hardly better than predicting no change. Barriers for electrons failed the same check (1.6 eV off, no better than no change), and oxynitrides, the interface's own dipole and the other properties are unchecked.", "properties": {"barrier for holes": {"bar": "missed, with an error in a change of 0.63 eV, where 0.5 was allowed and predicting no change gives 1.03", "least_change_taken_as_resolved": "0.65 eV"}}, "failed": {"barrier for electrons": "an error in a change of 1.63 eV, against a bar of 0.50 and 1.60 for predicting no change"}}, "known_limit": "Against 12 measured cases on GaN and SiC, ten of this method's conduction edges were within about 0.8 eV, as often high as low. MgO's was about 3 eV too low, and that of an oxide of Al and Ti 1.5 eV too high. So a change in the barrier for electrons between insulators was no better than predicting none.", "caveats": ["By our own rule, a cell is partly crystallised if its cations' strongest Bragg peak is over half a perfect crystal's. Glassy ones have 0.15 to 0.4 of it, and some lie between.", "The hybrid's gaps of these glasses can miss those of real films by about 2 eV either way. Silica's is 9.9 eV against a measured 8.9 (Afanas'ev and Stesmans, 2000), and MgO's barriers on GaN are 2.3 eV for holes and 0.1 for electrons, against a measured 1.2 and 2.8 (Supardan and colleagues, 2019)."], "quench_ps": 14.1, "partly_crystallised": false, "strongest_bragg_peak_of_the_cations": 0.15, "barriers_ev": {"electrons": 1.445, "holes": 1.514}, "r2scan_gap_at_one_k_point_ev": 1.503, "largest_force_left_ev_angstrom": 0.056, "structure_from_learned_potential": {"lattice_angstrom": [[9.567, 5.524, 0.0], [-9.567, 5.524, 0.0], [0.0, 0.0, 44.048]], "sites_fractional": [["Ga", 0.9957, 0.4987, 0.6362], ["Ga", 0.1542, 0.8273, 0.6345], ["Ga", 0.0036, 0.0033, 0.6343], ["Ga", 0.1562, 0.3297, 0.6363], ["Ga", 0.3326, 0.6643, 0.6367], ["Ga", 0.3309, 0.1731, 0.6351], ["Ga", 0.5065, 0.5017, 0.636], ["Ga", 0.6573, 0.8454, 0.6417], ["Ga", 0.4873, 0.9959, 0.6364], ["Ga", 0.6632, 0.3323, 0.6366], ["Ga", 0.8253, 0.6711, 0.6327], ["Ga", 0.829, 0.1685, 0.6361], ["N", 0.1651, 0.6637, 0.6224], ["N", 0.3215, 0.9995, 0.6223], ["N", 0.1666, 0.1715, 0.6209], ["N", 0.3311, 0.4944, 0.6238], ["N", 0.4918, 0.8337, 0.6218], ["N", 0.5001, 0.3336, 0.6208], ["N", 0.6588, 0.6775, 0.6221], ["N", 0.832, 0.0019, 0.624], ["N", 0.6586, 0.1625, 0.6225], ["N", 0.829, 0.5011, 0.6228], ["N", 0.9945, 0.8325, 0.6192], ["N", 0.9926, 0.3337, 0.6208], ["Ga", 0.1671, 0.666, 0.5779], ["Ga", 0.332, 1.0, 0.5779], ["Ga", 0.167, 0.1675, 0.5772], ["Ga", 0.3332, 0.499, 0.5786], ["Ga", 0.4997, 0.8332, 0.5782], ["Ga", 0.5004, 0.3336, 0.5772], ["Ga", 0.6647, 0.669, 0.578], ["Ga", 0.832, 0.9991, 0.5788], ["Ga", 0.6655, 0.1659, 0.5781], ["Ga", 0.8329, 0.4997, 0.5779], ["Ga", 0.9998, 0.8334, 0.5763], ["Ga", 0.9991, 0.3332, 0.5773], ["N", 0.0, 0.5, 0.5635], ["N", 0.1667, 0.8333, 0.5635], ["N", 0.0, 0.0, 0.5635], ["N", 0.1667, 0.3333, 0.5635], ["N", 0.3333, 0.6667, 0.5635], ["N", 0.3333, 0.1667, 0.5635], ["N", 0.5, 0.5, 0.5635], ["N", 0.6667, 0.8333, 0.5635], ["N", 0.5, 0.0, 0.5635], ["N", 0.6667, 0.3333, 0.5635], ["N", 0.8333, 0.6667, 0.5635], ["N", 0.8333, 0.1667, 0.5635], ["Ga", 0.0, 0.5, 0.5191], ["Ga", 0.1667, 0.8333, 0.5191], ["Ga", 0.0, 0.0, 0.5191], ["Ga", 0.1667, 0.3333, 0.5191], ["Ga", 0.3333, 0.6667, 0.5191], ["Ga", 0.3333, 0.1667, 0.5191], ["Ga", 0.5, 0.5, 0.5191], ["Ga", 0.6667, 0.8333, 0.5191], ["Ga", 0.5, 0.0, 0.5191], ["Ga", 0.6667, 0.3333, 0.5191], ["Ga", 0.8333, 0.6667, 0.5191], ["Ga", 0.8333, 0.1667, 0.5191], ["N", 0.1667, 0.6667, 0.5045], ["N", 0.3333, 1.0, 0.5045], ["N", 0.1667, 0.1667, 0.5045], ["N", 0.3333, 0.5, 0.5045], ["N", 0.5, 0.8333, 0.5045], ["N", 0.5, 0.3333, 0.5045], ["N", 0.6667, 0.6667, 0.5045], ["N", 0.8333, 1.0, 0.5045], ["N", 0.6667, 0.1667, 0.5045], ["N", 0.8333, 0.5, 0.5045], ["N", 0.0, 0.8333, 0.5045], ["N", 1.0, 0.3333, 0.5045], ["Ga", 0.1667, 0.6667, 0.4601], ["Ga", 0.3333, 1.0, 0.4601], ["Ga", 0.1667, 0.1667, 0.4601], ["Ga", 0.3333, 0.5, 0.4601], ["Ga", 0.5, 0.8333, 0.4601], ["Ga", 0.5, 0.3333, 0.4601], ["Ga", 0.6667, 0.6667, 0.4601], ["Ga", 0.8333, 1.0, 0.4601], ["Ga", 0.6667, 0.1667, 0.4601], ["Ga", 0.8333, 0.5, 0.4601], ["Ga", 0.0, 0.8333, 0.4601], ["Ga", 1.0, 0.3333, 0.4601], ["N", 0.0, 0.5, 0.4456], ["N", 0.1667, 0.8333, 0.4456], ["N", 0.0, 0.0, 0.4456], ["N", 0.1667, 0.3333, 0.4456], ["N", 0.3333, 0.6667, 0.4456], ["N", 0.3333, 0.1667, 0.4456], ["N", 0.5, 0.5, 0.4456], ["N", 0.6667, 0.8333, 0.4456], ["N", 0.5, 0.0, 0.4456], ["N", 0.6667, 0.3333, 0.4456], ["N", 0.8333, 0.6667, 0.4456], ["N", 0.8333, 0.1667, 0.4456], ["Ga", 0.0, 0.5, 0.4011], ["Ga", 0.1667, 0.8333, 0.4011], ["Ga", 0.0, 0.0, 0.4011], ["Ga", 0.1667, 0.3333, 0.4011], ["Ga", 0.3333, 0.6667, 0.4011], ["Ga", 0.3333, 0.1667, 0.4011], ["Ga", 0.5, 0.5, 0.4011], ["Ga", 0.6667, 0.8333, 0.4011], ["Ga", 0.5, 0.0, 0.4011], ["Ga", 0.6667, 0.3333, 0.4011], ["Ga", 0.8333, 0.6667, 0.4011], ["Ga", 0.8333, 0.1667, 0.4011], ["N", 0.1667, 0.6667, 0.3866], ["N", 0.3333, 1.0, 0.3866], ["N", 0.1667, 0.1667, 0.3866], ["N", 0.3333, 0.5, 0.3866], ["N", 0.5, 0.8333, 0.3866], ["N", 0.5, 0.3333, 0.3866], ["N", 0.6667, 0.6667, 0.3866], ["N", 0.8333, 1.0, 0.3866], ["N", 0.6667, 0.1667, 0.3866], ["N", 0.8333, 0.5, 0.3866], ["N", 0.0, 0.8333, 0.3866], ["N", 1.0, 0.3333, 0.3866], ["H", 0.3333, 1.0, 0.3634], ["H", 0.1667, 0.1667, 0.3634], ["H", 0.3333, 0.5, 0.3634], ["H", 0.5, 0.8333, 0.3634], ["H", 0.6667, 0.6667, 0.3634], ["H", 0.6667, 0.1667, 0.3634], ["H", 0.8333, 0.5, 0.3634], ["H", 0.0, 0.8333, 0.3634], ["H", 1.0, 0.3333, 0.3634], ["Ga", 0.0028, 0.5013, 0.9973], ["Ga", 0.1845, 0.8361, 0.9961], ["Ga", 0.0044, 0.0, 0.0057], ["Ga", 0.1702, 0.3442, 0.9965], ["Ga", 0.3392, 0.6651, 0.0037], ["Ga", 0.3378, 0.1697, 0.9985], ["Ga", 0.5045, 0.4976, 0.0029], ["Ga", 0.6677, 0.8251, 0.9968], ["Ga", 0.5139, 0.9988, 0.0021], ["Ga", 0.664, 0.3278, 0.9981], ["Ga", 0.8329, 0.659, 0.9974], ["Ga", 0.8441, 0.173, 0.0018], ["N", 0.1697, 0.6677, 0.0138], ["N", 0.3432, 0.0032, 0.0134], ["N", 0.1686, 0.1722, 0.0127], ["N", 0.3356, 0.496, 0.0157], ["N", 0.507, 0.8301, 0.0164], ["N", 0.5004, 0.3287, 0.0154], ["N", 0.6741, 0.6669, 0.0153], ["N", 0.8343, 0.9962, 0.0134], ["N", 0.6745, 0.1704, 0.0155], ["N", 0.8339, 0.4969, 0.0144], ["N", 0.0091, 0.8324, 0.0108], ["N", 0.0078, 0.3394, 0.0153], ["Ga", 0.1658, 0.6663, 0.0583], ["Ga", 0.3345, 0.0003, 0.0581], ["Ga", 0.1688, 0.1701, 0.0586], ["Ga", 0.333, 0.4986, 0.0594], ["Ga", 0.5015, 0.833, 0.0596], ["Ga", 0.5008, 0.3324, 0.0591], ["Ga", 0.6682, 0.6674, 0.0588], ["Ga", 0.8312, 0.9987, 0.0589], ["Ga", 0.6677, 0.1685, 0.0592], ["Ga", 0.8331, 0.4989, 0.058], ["Ga", 0.0008, 0.8306, 0.0582], ["Ga", 0.0019, 0.3354, 0.0587], ["N", 0.0, 0.5, 0.0735], ["N", 0.1667, 0.8333, 0.0735], ["N", 0.0, 0.0, 0.0735], ["N", 0.1667, 0.3333, 0.0735], ["N", 0.3333, 0.6667, 0.0735], ["N", 0.3333, 0.1667, 0.0735], ["N", 0.5, 0.5, 0.0735], ["N", 0.6667, 0.8333, 0.0735], ["N", 0.5, 0.0, 0.0735], ["N", 0.6667, 0.3333, 0.0735], ["N", 0.8333, 0.6667, 0.0735], ["N", 0.8333, 0.1667, 0.0735], ["Ga", 0.0, 0.5, 0.1179], ["Ga", 0.1667, 0.8333, 0.1179], ["Ga", 0.0, 0.0, 0.1179], ["Ga", 0.1667, 0.3333, 0.1179], ["Ga", 0.3333, 0.6667, 0.1179], ["Ga", 0.3333, 0.1667, 0.1179], ["Ga", 0.5, 0.5, 0.1179], ["Ga", 0.6667, 0.8333, 0.1179], ["Ga", 0.5, 0.0, 0.1179], ["Ga", 0.6667, 0.3333, 0.1179], ["Ga", 0.8333, 0.6667, 0.1179], ["Ga", 0.8333, 0.1667, 0.1179], ["N", 0.1667, 0.6667, 0.1325], ["N", 0.3333, 1.0, 0.1325], ["N", 0.1667, 0.1667, 0.1325], ["N", 0.3333, 0.5, 0.1325], ["N", 0.5, 0.8333, 0.1325], ["N", 0.5, 0.3333, 0.1325], ["N", 0.6667, 0.6667, 0.1325], ["N", 0.8333, 1.0, 0.1325], ["N", 0.6667, 0.1667, 0.1325], ["N", 0.8333, 0.5, 0.1325], ["N", 0.0, 0.8333, 0.1325], ["N", 1.0, 0.3333, 0.1325], ["Ga", 0.1667, 0.6667, 0.1769], ["Ga", 0.3333, 1.0, 0.1769], ["Ga", 0.1667, 0.1667, 0.1769], ["Ga", 0.3333, 0.5, 0.1769], ["Ga", 0.5, 0.8333, 0.1769], ["Ga", 0.5, 0.3333, 0.1769], ["Ga", 0.6667, 0.6667, 0.1769], ["Ga", 0.8333, 1.0, 0.1769], ["Ga", 0.6667, 0.1667, 0.1769], ["Ga", 0.8333, 0.5, 0.1769], ["Ga", 0.0, 0.8333, 0.1769], ["Ga", 1.0, 0.3333, 0.1769], ["N", 0.0, 0.5, 0.1914], ["N", 0.1667, 0.8333, 0.1914], ["N", 0.0, 0.0, 0.1914], ["N", 0.1667, 0.3333, 0.1914], ["N", 0.3333, 0.6667, 0.1914], ["N", 0.3333, 0.1667, 0.1914], ["N", 0.5, 0.5, 0.1914], ["N", 0.6667, 0.8333, 0.1914], ["N", 0.5, 0.0, 0.1914], ["N", 0.6667, 0.3333, 0.1914], ["N", 0.8333, 0.6667, 0.1914], ["N", 0.8333, 0.1667, 0.1914], ["Ga", 0.0, 0.5, 0.2359], ["Ga", 0.1667, 0.8333, 0.2359], ["Ga", 0.0, 0.0, 0.2359], ["Ga", 0.1667, 0.3333, 0.2359], ["Ga", 0.3333, 0.6667, 0.2359], ["Ga", 0.3333, 0.1667, 0.2359], ["Ga", 0.5, 0.5, 0.2359], ["Ga", 0.6667, 0.8333, 0.2359], ["Ga", 0.5, 0.0, 0.2359], ["Ga", 0.6667, 0.3333, 0.2359], ["Ga", 0.8333, 0.6667, 0.2359], ["Ga", 0.8333, 0.1667, 0.2359], ["N", 0.1667, 0.6667, 0.2504], ["N", 0.3333, 1.0, 0.2504], ["N", 0.1667, 0.1667, 0.2504], ["N", 0.3333, 0.5, 0.2504], ["N", 0.5, 0.8333, 0.2504], ["N", 0.5, 0.3333, 0.2504], ["N", 0.6667, 0.6667, 0.2504], ["N", 0.8333, 1.0, 0.2504], ["N", 0.6667, 0.1667, 0.2504], ["N", 0.8333, 0.5, 0.2504], ["N", 0.0, 0.8333, 0.2504], ["N", 1.0, 0.3333, 0.2504], ["H", 0.3333, 1.0, 0.2735], ["H", 0.1667, 0.1667, 0.2735], ["H", 0.3333, 0.5, 0.2735], ["H", 0.5, 0.8333, 0.2735], ["H", 0.6667, 0.6667, 0.2735], ["H", 0.6667, 0.1667, 0.2735], ["H", 0.8333, 0.5, 0.2735], ["H", 0.0, 0.8333, 0.2735], ["H", 1.0, 0.3333, 0.2735], ["O", 0.9699, 0.8723, 0.7197], ["O", 0.958, 0.4695, 0.8042], ["Be", 0.5667, 0.8644, 0.9453], ["O", 0.5954, 0.0071, 0.7737], ["Be", 0.6985, 0.216, 0.6931], ["Be", 0.8191, 0.4709, 0.9531], ["Be", 0.3704, 0.5456, 0.696], ["Be", 0.0598, 0.5735, 0.9255], ["O", 0.7016, 0.2095, 0.818], ["O", 0.9953, 0.6455, 0.9055], ["Ti", 0.5522, 0.1554, 0.8457], ["Be", 0.3898, 0.692, 0.9011], ["O", 0.1673, 0.1629, 0.7224], ["O", 0.138, 0.8466, 0.8661], ["O", 0.8706, 0.4432, 0.7521], ["Be", 0.0653, 0.6233, 0.6931], ["N", 0.448, 0.4932, 0.7714], ["Be", 0.0808, 0.6912, 0.8756], ["O", 0.0112, 0.0284, 0.7671], ["Be", 0.904, 0.6824, 0.9249], ["Ti", 0.0425, 0.9164, 0.8908], ["Be", 0.4565, 0.4641, 0.9038], ["O", 0.2974, 0.402, 0.7094], ["O", 0.0127, 0.3083, 0.7253], ["Be", 0.4971, 0.7588, 0.7001], ["O", 0.0926, 0.7641, 0.6751], ["O", 0.364, 0.068, 0.8322], ["O", 0.5062, 0.6271, 0.7157], ["Be", 0.7009, 0.6098, 0.6927], ["O", 0.5963, 0.2791, 0.8745], ["O", 0.4304, 0.7173, 0.8652], ["O", 0.2052, 0.5544, 0.7535], ["N", 0.8718, 0.2152, 0.7758], ["O", 0.8846, 0.8072, 0.9146], ["Be", 0.9804, 0.2181, 0.8022], ["O", 0.371, 0.2076, 0.678], ["Be", 0.2991, 0.0124, 0.9392], ["Be", 0.12, 0.0179, 0.7057], ["Be", 0.4448, 0.5993, 0.8456], ["N", 0.6525, 0.7855, 0.9535], ["N", 0.803, 0.6215, 0.9545], ["Ti", 0.7633, 0.3839, 0.7912], ["O", 0.7025, 0.9021, 0.8462], ["Be", 0.3234, 0.2662, 0.7089], ["Be", 0.6379, 0.6927, 0.7366], ["Be", 0.9779, 0.9736, 0.8018], ["Be", 0.342, 0.8014, 0.7955], ["N", 0.6298, 0.8929, 0.6822], ["Ti", 0.6129, 0.5009, 0.8306], ["Be", 0.2682, 0.5329, 0.9394], ["O", 0.8273, 0.7068, 0.6734], ["Be", 0.9245, 0.9683, 0.7384], ["Be", 0.2706, 0.0971, 0.8098], ["Be", 0.5443, 0.8542, 0.7603], ["O", 0.7513, 0.5477, 0.7959], ["Be", 0.6557, 0.4337, 0.8842], ["O", 0.6517, 0.3107, 0.679], ["Be", 0.9625, 0.8313, 0.6846], ["O", 0.3287, 0.3058, 0.9024], ["O", 0.4617, 0.845, 0.9185], ["O", 0.1191, 0.6033, 0.8558], ["Be", 0.7209, 0.1198, 0.7925], ["Be", 0.7258, 0.8034, 0.8262], ["Be", 0.2605, 0.9083, 0.8418], ["O", 0.2159, 0.2583, 0.8437], ["Be", 0.5371, 0.3473, 0.6912], ["O", 0.0393, 0.3495, 0.8435], ["N", 0.9726, 0.4849, 0.955], ["O", 0.7391, 0.5353, 0.8575], ["O", 0.2447, 0.9862, 0.7112], ["Be", 0.7595, 0.03, 0.6973], ["O", 0.5841, 0.6605, 0.8206], ["Be", 0.6018, 0.1197, 0.7514], ["Be", 0.8888, 0.7329, 0.7383], ["Be", 0.0291, 0.4789, 0.8355], ["O", 0.1202, 0.0095, 0.818], ["O", 0.5963, 0.9936, 0.9655], ["O", 0.616, 0.2585, 0.7643], ["O", 0.8486, 0.0364, 0.7244], ["O", 0.1591, 0.3885, 0.9555], ["Be", 0.1629, 0.1249, 0.7582], ["Be", 0.548, 0.6781, 0.7857], ["O", 0.1801, 0.0282, 0.9154], ["O", 0.4286, 0.7276, 0.785], ["O", 0.6498, 0.7899, 0.7617], ["O", 0.9929, 0.018, 0.8692], ["Be", 0.6208, 0.4688, 0.9457], ["Ti", 0.4764, 0.3201, 0.7681], ["Be", 0.3654, 0.0692, 0.6899], ["Be", 0.8534, 0.0357, 0.8529], ["Be", 0.4371, 0.4697, 0.733], ["O", 0.3088, 0.149, 0.9578], ["Be", 0.8692, 0.7038, 0.7934], ["O", 0.8708, 0.1939, 0.9601], ["O", 0.4407, 0.0768, 0.9215], ["O", 0.948, 0.0889, 0.8209], ["Be", 0.9027, 0.1702, 0.743], ["O", 0.249, 0.8574, 0.9553], ["O", 0.6786, 0.1377, 0.9178], ["Be", 0.179, 0.3687, 0.8307], ["O", 0.0024, 0.4804, 0.6789], ["O", 0.5046, 0.4964, 0.9617], ["Be", 0.5157, 0.0059, 0.9051], ["O", 0.2209, 0.6296, 0.9186], ["O", 0.5703, 0.4927, 0.6752], ["Ti", 0.2983, 0.5145, 0.7833], ["O", 0.6054, 0.484, 0.9105], ["N", 0.6573, 0.3376, 0.9547], ["Be", 0.2778, 0.6732, 0.8452], ["O", 0.296, 0.538, 0.8272], ["O", 0.3566, 0.654, 0.6781], ["Ti", 0.0017, 0.4093, 0.7639], ["O", 0.9659, 0.3328, 0.9073], ["O", 0.9693, 0.7318, 0.7663], ["O", 0.6252, 0.1041, 0.7176], ["Be", 0.1862, 0.8369, 0.7034], ["Be", 0.5234, 0.9567, 0.7014], ["Be", 0.581, 0.204, 0.9315], ["O", 0.1365, 0.3405, 0.7919], ["O", 0.3662, 0.6705, 0.9625], ["O", 0.2562, 0.8077, 0.7695], ["O", 0.1383, 0.7055, 0.7233], ["Be", 0.2826, 0.7258, 0.7425], ["O", 0.0883, 0.2866, 0.675], ["Be", 0.9794, 0.3271, 0.6891], ["O", 0.738, 0.6417, 0.7273], ["O", 0.2997, 0.1694, 0.7769], ["O", 0.8457, 0.1448, 0.8726], ["Be", 0.313, 0.7655, 0.9409], ["Be", 0.7213, 0.1159, 0.9496], ["Be", 0.3251, 0.3232, 0.8682], ["O", 0.414, 0.5743, 0.9169], ["O", 0.5492, 0.3292, 0.8134], ["O", 0.444, 0.8251, 0.7271], ["Be", 0.1101, 0.7516, 0.7582], ["O", 0.4352, 0.9889, 0.6771], ["O", 0.3111, 0.8116, 0.8281], ["Be", 0.0872, 0.1032, 0.8401], ["Be", 0.7671, 0.7463, 0.9408], ["Be", 0.9813, 0.2872, 0.8747], ["O", 0.4591, 0.473, 0.8601], ["Be", 0.5037, 0.629, 0.9485], ["Be", 0.5601, 0.8775, 0.8588], ["N", 0.4754, 0.3394, 0.727], ["O", 0.819, 0.1911, 0.6793], ["Be", 0.2763, 0.1879, 0.9255], ["O", 0.535, 0.0019, 0.8676], ["Be", 0.8181, 0.1996, 0.9013], ["Be", 0.1352, 0.2875, 0.709], ["O", 0.8531, 0.8176, 0.8092], ["O", 0.0536, 0.9844, 0.6726], ["Be", 0.9929, 0.3454, 0.9444]]}, "structure_after_r2scan": {"lattice_angstrom": [[9.567, 5.524, 0.0], [-9.567, 5.524, 0.0], [0.0, 0.0, 44.048]], "sites_fractional": [["Ga", 0.997, 0.4993, 0.6363], ["Ga", 0.1573, 0.8247, 0.6342], ["Ga", 0.0029, 0.0027, 0.6352], ["Ga", 0.1561, 0.3293, 0.637], ["Ga", 0.3332, 0.6635, 0.6369], ["Ga", 0.3325, 0.1737, 0.6353], ["Ga", 0.5076, 0.5015, 0.6364], ["Ga", 0.6569, 0.8459, 0.6419], ["Ga", 0.4877, 0.9962, 0.6374], ["Ga", 0.6641, 0.333, 0.6371], ["Ga", 0.8273, 0.6741, 0.635], ["Ga", 0.8288, 0.1685, 0.6362], ["N", 0.1663, 0.6609, 0.6215], ["N", 0.3229, 0.9998, 0.6226], ["N", 0.1663, 0.1702, 0.6217], ["N", 0.3318, 0.4936, 0.624], ["N", 0.4916, 0.8342, 0.6221], ["N", 0.5011, 0.3337, 0.621], ["N", 0.6605, 0.6774, 0.6226], ["N", 0.8319, 0.0021, 0.624], ["N", 0.6589, 0.163, 0.6228], ["N", 0.8299, 0.5036, 0.6236], ["N", 0.9964, 0.8333, 0.6204], ["N", 0.9929, 0.3331, 0.6211], ["Ga", 0.1672, 0.6654, 0.5776], ["Ga", 0.3324, 0.0001, 0.578], ["Ga", 0.1668, 0.1674, 0.5776], ["Ga", 0.3332, 0.4989, 0.5788], ["Ga", 0.4996, 0.8335, 0.5783], ["Ga", 0.5005, 0.3337, 0.5774], ["Ga", 0.6653, 0.6691, 0.5785], ["Ga", 0.832, 0.9993, 0.5789], ["Ga", 0.6653, 0.1658, 0.5783], ["Ga", 0.833, 0.5005, 0.5784], ["Ga", 0.9995, 0.8333, 0.577], ["Ga", 0.9991, 0.3332, 0.5775], ["N", 0.0, 0.5, 0.5635], ["N", 0.1667, 0.8333, 0.5635], ["N", 0.0, 0.0, 0.5635], ["N", 0.1667, 0.3333, 0.5635], ["N", 0.3333, 0.6667, 0.5635], ["N", 0.3333, 0.1667, 0.5635], ["N", 0.5, 0.5, 0.5635], ["N", 0.6667, 0.8333, 0.5635], ["N", 0.5, 0.0, 0.5635], ["N", 0.6667, 0.3333, 0.5635], ["N", 0.8333, 0.6667, 0.5635], ["N", 0.8333, 0.1667, 0.5635], ["Ga", 0.0, 0.5, 0.5191], ["Ga", 0.1667, 0.8333, 0.5191], ["Ga", 0.0, 0.0, 0.5191], ["Ga", 0.1667, 0.3333, 0.5191], ["Ga", 0.3333, 0.6667, 0.5191], ["Ga", 0.3333, 0.1667, 0.5191], ["Ga", 0.5, 0.5, 0.5191], ["Ga", 0.6667, 0.8333, 0.5191], ["Ga", 0.5, 0.0, 0.5191], ["Ga", 0.6667, 0.3333, 0.5191], ["Ga", 0.8333, 0.6667, 0.5191], ["Ga", 0.8333, 0.1667, 0.5191], ["N", 0.1667, 0.6667, 0.5045], ["N", 0.3333, 1.0, 0.5045], ["N", 0.1667, 0.1667, 0.5045], ["N", 0.3333, 0.5, 0.5045], ["N", 0.5, 0.8333, 0.5045], ["N", 0.5, 0.3333, 0.5045], ["N", 0.6667, 0.6667, 0.5045], ["N", 0.8333, 1.0, 0.5045], ["N", 0.6667, 0.1667, 0.5045], ["N", 0.8333, 0.5, 0.5045], ["N", 0.0, 0.8333, 0.5045], ["N", 1.0, 0.3333, 0.5045], ["Ga", 0.1667, 0.6667, 0.4601], ["Ga", 0.3333, 1.0, 0.4601], ["Ga", 0.1667, 0.1667, 0.4601], ["Ga", 0.3333, 0.5, 0.4601], ["Ga", 0.5, 0.8333, 0.4601], ["Ga", 0.5, 0.3333, 0.4601], ["Ga", 0.6667, 0.6667, 0.4601], ["Ga", 0.8333, 1.0, 0.4601], ["Ga", 0.6667, 0.1667, 0.4601], ["Ga", 0.8333, 0.5, 0.4601], ["Ga", 0.0, 0.8333, 0.4601], ["Ga", 1.0, 0.3333, 0.4601], ["N", 0.0, 0.5, 0.4456], ["N", 0.1667, 0.8333, 0.4456], ["N", 0.0, 0.0, 0.4456], ["N", 0.1667, 0.3333, 0.4456], ["N", 0.3333, 0.6667, 0.4456], ["N", 0.3333, 0.1667, 0.4456], ["N", 0.5, 0.5, 0.4456], ["N", 0.6667, 0.8333, 0.4456], ["N", 0.5, 0.0, 0.4456], ["N", 0.6667, 0.3333, 0.4456], ["N", 0.8333, 0.6667, 0.4456], ["N", 0.8333, 0.1667, 0.4456], ["Ga", 0.0, 0.5, 0.4011], ["Ga", 0.1667, 0.8333, 0.4011], ["Ga", 0.0, 0.0, 0.4011], ["Ga", 0.1667, 0.3333, 0.4011], ["Ga", 0.3333, 0.6667, 0.4011], ["Ga", 0.3333, 0.1667, 0.4011], ["Ga", 0.5, 0.5, 0.4011], ["Ga", 0.6667, 0.8333, 0.4011], ["Ga", 0.5, 0.0, 0.4011], ["Ga", 0.6667, 0.3333, 0.4011], ["Ga", 0.8333, 0.6667, 0.4011], ["Ga", 0.8333, 0.1667, 0.4011], ["N", 0.1667, 0.6667, 0.3866], ["N", 0.3333, 1.0, 0.3866], ["N", 0.1667, 0.1667, 0.3866], ["N", 0.3333, 0.5, 0.3866], ["N", 0.5, 0.8333, 0.3866], ["N", 0.5, 0.3333, 0.3866], ["N", 0.6667, 0.6667, 0.3866], ["N", 0.8333, 1.0, 0.3866], ["N", 0.6667, 0.1667, 0.3866], ["N", 0.8333, 0.5, 0.3866], ["N", 0.0, 0.8333, 0.3866], ["N", 1.0, 0.3333, 0.3866], ["H", 0.3333, 1.0, 0.3634], ["H", 0.1667, 0.1667, 0.3634], ["H", 0.3333, 0.5, 0.3634], ["H", 0.5, 0.8333, 0.3634], ["H", 0.6667, 0.6667, 0.3634], ["H", 0.6667, 0.1667, 0.3634], ["H", 0.8333, 0.5, 0.3634], ["H", 0.0, 0.8333, 0.3634], ["H", 1.0, 0.3333, 0.3634], ["Ga", 0.002, 0.502, 0.9981], ["Ga", 0.1845, 0.8364, 0.9967], ["Ga", 0.0046, 0.0007, 0.0061], ["Ga", 0.1705, 0.3443, 0.9972], ["Ga", 0.3386, 0.6657, 0.0038], ["Ga", 0.3379, 0.1697, 0.999], ["Ga", 0.5041, 0.4979, 0.0032], ["Ga", 0.667, 0.8244, 0.997], ["Ga", 0.5144, 0.9989, 0.0022], ["Ga", 0.6635, 0.3279, 0.9986], ["Ga", 0.8322, 0.6587, 0.9979], ["Ga", 0.8444, 0.1726, 0.002], ["N", 0.1702, 0.6683, 0.0142], ["N", 0.344, 0.0037, 0.0136], ["N", 0.1693, 0.1726, 0.0131], ["N", 0.3358, 0.4972, 0.0158], ["N", 0.5069, 0.8302, 0.0164], ["N", 0.5005, 0.3293, 0.0157], ["N", 0.6738, 0.6668, 0.0155], ["N", 0.8341, 0.996, 0.0136], ["N", 0.6751, 0.1701, 0.0155], ["N", 0.8332, 0.4968, 0.0148], ["N", 0.0091, 0.8327, 0.0111], ["N", 0.0078, 0.339, 0.0155], ["Ga", 0.1659, 0.6664, 0.0584], ["Ga", 0.3347, 0.0004, 0.0582], ["Ga", 0.169, 0.1703, 0.0587], ["Ga", 0.333, 0.4988, 0.0594], ["Ga", 0.5014, 0.833, 0.0596], ["Ga", 0.5008, 0.3326, 0.0592], ["Ga", 0.6682, 0.6675, 0.0589], ["Ga", 0.8309, 0.9987, 0.0589], ["Ga", 0.6678, 0.1684, 0.0591], ["Ga", 0.8329, 0.499, 0.0582], ["Ga", 0.0008, 0.8305, 0.0582], ["Ga", 0.0018, 0.3353, 0.0588], ["N", 0.0, 0.5, 0.0735], ["N", 0.1667, 0.8333, 0.0735], ["N", 0.0, 0.0, 0.0735], ["N", 0.1667, 0.3333, 0.0735], ["N", 0.3333, 0.6667, 0.0735], ["N", 0.3333, 0.1667, 0.0735], ["N", 0.5, 0.5, 0.0735], ["N", 0.6667, 0.8333, 0.0735], ["N", 0.5, 0.0, 0.0735], ["N", 0.6667, 0.3333, 0.0735], ["N", 0.8333, 0.6667, 0.0735], ["N", 0.8333, 0.1667, 0.0735], ["Ga", 0.0, 0.5, 0.1179], ["Ga", 0.1667, 0.8333, 0.1179], ["Ga", 0.0, 0.0, 0.1179], ["Ga", 0.1667, 0.3333, 0.1179], ["Ga", 0.3333, 0.6667, 0.1179], ["Ga", 0.3333, 0.1667, 0.1179], ["Ga", 0.5, 0.5, 0.1179], ["Ga", 0.6667, 0.8333, 0.1179], ["Ga", 0.5, 0.0, 0.1179], ["Ga", 0.6667, 0.3333, 0.1179], ["Ga", 0.8333, 0.6667, 0.1179], ["Ga", 0.8333, 0.1667, 0.1179], ["N", 0.1667, 0.6667, 0.1325], ["N", 0.3333, 1.0, 0.1325], ["N", 0.1667, 0.1667, 0.1325], ["N", 0.3333, 0.5, 0.1325], ["N", 0.5, 0.8333, 0.1325], ["N", 0.5, 0.3333, 0.1325], ["N", 0.6667, 0.6667, 0.1325], ["N", 0.8333, 1.0, 0.1325], ["N", 0.6667, 0.1667, 0.1325], ["N", 0.8333, 0.5, 0.1325], ["N", 0.0, 0.8333, 0.1325], ["N", 1.0, 0.3333, 0.1325], ["Ga", 0.1667, 0.6667, 0.1769], ["Ga", 0.3333, 1.0, 0.1769], ["Ga", 0.1667, 0.1667, 0.1769], ["Ga", 0.3333, 0.5, 0.1769], ["Ga", 0.5, 0.8333, 0.1769], ["Ga", 0.5, 0.3333, 0.1769], ["Ga", 0.6667, 0.6667, 0.1769], ["Ga", 0.8333, 1.0, 0.1769], ["Ga", 0.6667, 0.1667, 0.1769], ["Ga", 0.8333, 0.5, 0.1769], ["Ga", 0.0, 0.8333, 0.1769], ["Ga", 1.0, 0.3333, 0.1769], ["N", 0.0, 0.5, 0.1914], ["N", 0.1667, 0.8333, 0.1914], ["N", 0.0, 0.0, 0.1914], ["N", 0.1667, 0.3333, 0.1914], ["N", 0.3333, 0.6667, 0.1914], ["N", 0.3333, 0.1667, 0.1914], ["N", 0.5, 0.5, 0.1914], ["N", 0.6667, 0.8333, 0.1914], ["N", 0.5, 0.0, 0.1914], ["N", 0.6667, 0.3333, 0.1914], ["N", 0.8333, 0.6667, 0.1914], ["N", 0.8333, 0.1667, 0.1914], ["Ga", 0.0, 0.5, 0.2359], ["Ga", 0.1667, 0.8333, 0.2359], ["Ga", 0.0, 0.0, 0.2359], ["Ga", 0.1667, 0.3333, 0.2359], ["Ga", 0.3333, 0.6667, 0.2359], ["Ga", 0.3333, 0.1667, 0.2359], ["Ga", 0.5, 0.5, 0.2359], ["Ga", 0.6667, 0.8333, 0.2359], ["Ga", 0.5, 0.0, 0.2359], ["Ga", 0.6667, 0.3333, 0.2359], ["Ga", 0.8333, 0.6667, 0.2359], ["Ga", 0.8333, 0.1667, 0.2359], ["N", 0.1667, 0.6667, 0.2504], ["N", 0.3333, 1.0, 0.2504], ["N", 0.1667, 0.1667, 0.2504], ["N", 0.3333, 0.5, 0.2504], ["N", 0.5, 0.8333, 0.2504], ["N", 0.5, 0.3333, 0.2504], ["N", 0.6667, 0.6667, 0.2504], ["N", 0.8333, 1.0, 0.2504], ["N", 0.6667, 0.1667, 0.2504], ["N", 0.8333, 0.5, 0.2504], ["N", 0.0, 0.8333, 0.2504], ["N", 1.0, 0.3333, 0.2504], ["H", 0.3333, 1.0, 0.2735], ["H", 0.1667, 0.1667, 0.2735], ["H", 0.3333, 0.5, 0.2735], ["H", 0.5, 0.8333, 0.2735], ["H", 0.6667, 0.6667, 0.2735], ["H", 0.6667, 0.1667, 0.2735], ["H", 0.8333, 0.5, 0.2735], ["H", 0.0, 0.8333, 0.2735], ["H", 1.0, 0.3333, 0.2735], ["O", 0.9539, 0.878, 0.7242], ["O", 0.9588, 0.4526, 0.8084], ["Be", 0.5587, 0.8583, 0.9458], ["O", 0.5894, 0.0065, 0.7749], ["Be", 0.6953, 0.2138, 0.6934], ["Be", 0.8187, 0.4698, 0.9543], ["Be", 0.372, 0.5455, 0.6964], ["Be", 0.0427, 0.5408, 0.9221], ["O", 0.6958, 0.2065, 0.8188], ["O", 0.9823, 0.6294, 0.9049], ["Ti", 0.5509, 0.1597, 0.848], ["Be", 0.3816, 0.6884, 0.9009], ["O", 0.1647, 0.1644, 0.7245], ["O", 0.1223, 0.8463, 0.8671], ["O", 0.8694, 0.4427, 0.757], ["Be", 0.0716, 0.6226, 0.6927], ["N", 0.4594, 0.5037, 0.7707], ["Be", 0.0681, 0.6905, 0.8756], ["O", 0.0107, 0.0486, 0.7713], ["Be", 0.9035, 0.678, 0.9254], ["Ti", 0.0403, 0.9204, 0.8928], ["Be", 0.4539, 0.4639, 0.9032], ["O", 0.2963, 0.4044, 0.7113], ["O", 0.0094, 0.313, 0.7257], ["Be", 0.4987, 0.7594, 0.7003], ["O", 0.1125, 0.7581, 0.6735], ["O", 0.3648, 0.0939, 0.8379], ["O", 0.5108, 0.6281, 0.7155], ["Be", 0.6909, 0.6067, 0.6949], ["O", 0.6171, 0.2903, 0.8762], ["O", 0.4215, 0.7224, 0.8637], ["O", 0.1983, 0.5564, 0.7559], ["N", 0.8674, 0.2046, 0.7756], ["O", 0.8848, 0.8055, 0.9159], ["Be", 0.9848, 0.1761, 0.7928], ["O", 0.365, 0.2057, 0.6786], ["Be", 0.3019, 0.0123, 0.9402], ["Be", 0.1098, 0.0182, 0.7073], ["Be", 0.4387, 0.5996, 0.8452], ["N", 0.6496, 0.783, 0.9535], ["N", 0.8016, 0.6196, 0.9552], ["Ti", 0.7638, 0.3835, 0.7944], ["O", 0.7082, 0.9094, 0.8487], ["Be", 0.3194, 0.2651, 0.71], ["Be", 0.6307, 0.6831, 0.74], ["Be", 0.9832, 0.969, 0.8052], ["Be", 0.3422, 0.8142, 0.7959], ["N", 0.6302, 0.8941, 0.6825], ["Ti", 0.6169, 0.5107, 0.832], ["Be", 0.2657, 0.5322, 0.9397], ["O", 0.8177, 0.7121, 0.6758], ["Be", 0.9138, 0.9749, 0.7431], ["Be", 0.2752, 0.1415, 0.8175], ["Be", 0.5421, 0.8559, 0.7609], ["O", 0.7615, 0.5518, 0.7993], ["Be", 0.6623, 0.4415, 0.8858], ["O", 0.6479, 0.3078, 0.6794], ["Be", 0.9153, 0.8517, 0.6898], ["O", 0.3263, 0.3019, 0.9015], ["O", 0.4578, 0.8429, 0.9182], ["O", 0.125, 0.6175, 0.8554], ["Be", 0.7182, 0.1183, 0.7936], ["Be", 0.7287, 0.8094, 0.8283], ["Be", 0.2299, 0.9301, 0.8385], ["O", 0.2329, 0.2464, 0.8396], ["Be", 0.5326, 0.3433, 0.6915], ["O", 0.0783, 0.3658, 0.8499], ["N", 0.9703, 0.4818, 0.9564], ["O", 0.7398, 0.5502, 0.8599], ["O", 0.231, 0.982, 0.7104], ["Be", 0.76, 0.0314, 0.6971], ["O", 0.5869, 0.6693, 0.822], ["Be", 0.6001, 0.1214, 0.7527], ["Be", 0.8837, 0.7314, 0.7405], ["Be", 0.0494, 0.4795, 0.8382], ["O", 0.1276, 0.9998, 0.8209], ["O", 0.596, 0.9917, 0.9653], ["O", 0.6129, 0.2583, 0.7663], ["O", 0.8455, 0.0403, 0.725], ["O", 0.1586, 0.3877, 0.9561], ["Be", 0.1659, 0.1377, 0.7605], ["Be", 0.5484, 0.687, 0.7876], ["O", 0.1822, 0.0269, 0.9167], ["O", 0.4261, 0.7312, 0.7864], ["O", 0.6506, 0.7941, 0.7628], ["O", 0.9985, 0.0321, 0.8721], ["Be", 0.6187, 0.4675, 0.9463], ["Ti", 0.4787, 0.3222, 0.7691], ["Be", 0.3575, 0.0662, 0.6903], ["Be", 0.8589, 0.0479, 0.8549], ["Be", 0.4385, 0.4692, 0.7333], ["O", 0.3126, 0.1509, 0.9583], ["Be", 0.8747, 0.7061, 0.7957], ["O", 0.873, 0.1899, 0.9602], ["O", 0.442, 0.0785, 0.9218], ["O", 0.9568, 0.0903, 0.8229], ["Be", 0.8909, 0.1774, 0.7411], ["O", 0.25, 0.8578, 0.9559], ["O", 0.6819, 0.1413, 0.9184], ["Be", 0.1831, 0.3571, 0.8283], ["O", 0.0004, 0.4782, 0.6789], ["O", 0.5022, 0.4952, 0.9621], ["Be", 0.5144, 0.0051, 0.9058], ["O", 0.2161, 0.6239, 0.9182], ["O", 0.5664, 0.4891, 0.676], ["Ti", 0.3007, 0.5133, 0.7828], ["O", 0.6012, 0.4837, 0.9113], ["N", 0.6562, 0.3378, 0.9553], ["Be", 0.2816, 0.7183, 0.8483], ["O", 0.3045, 0.5219, 0.8243], ["O", 0.3584, 0.6532, 0.6784], ["Ti", 0.0004, 0.4049, 0.7677], ["O", 0.9697, 0.356, 0.9085], ["O", 0.9718, 0.7377, 0.768], ["O", 0.6253, 0.1057, 0.7189], ["Be", 0.1794, 0.8331, 0.7028], ["Be", 0.5219, 0.9576, 0.7027], ["Be", 0.5833, 0.2053, 0.9319], ["O", 0.1349, 0.3305, 0.7905], ["O", 0.3639, 0.6713, 0.9624], ["O", 0.2576, 0.8141, 0.7689], ["O", 0.1314, 0.7042, 0.7239], ["Be", 0.2795, 0.7257, 0.7432], ["O", 0.09, 0.2893, 0.676], ["Be", 0.9786, 0.3284, 0.6894], ["O", 0.7337, 0.6347, 0.7297], ["O", 0.2987, 0.1856, 0.7805], ["O", 0.8563, 0.162, 0.8741], ["Be", 0.3041, 0.7602, 0.9408], ["Be", 0.7236, 0.1106, 0.9493], ["Be", 0.3306, 0.3211, 0.8673], ["O", 0.4124, 0.5739, 0.9166], ["O", 0.5537, 0.3386, 0.815], ["O", 0.4433, 0.8236, 0.7275], ["Be", 0.1104, 0.7546, 0.7581], ["O", 0.4355, 0.9923, 0.6783], ["O", 0.304, 0.8384, 0.8274], ["Be", 0.0859, 0.0989, 0.8424], ["Be", 0.7644, 0.7427, 0.9415], ["Be", 0.9956, 0.2993, 0.8778], ["O", 0.4578, 0.476, 0.861], ["Be", 0.503, 0.6263, 0.9481], ["Be", 0.5627, 0.8825, 0.86], ["N", 0.4717, 0.3347, 0.7277], ["O", 0.8174, 0.1908, 0.6796], ["Be", 0.2808, 0.1871, 0.9256], ["O", 0.5372, 0.005, 0.8687], ["Be", 0.8187, 0.2193, 0.9011], ["Be", 0.1331, 0.2912, 0.7102], ["O", 0.8557, 0.819, 0.8114], ["O", 0.0259, 0.9875, 0.6759], ["Be", 0.9923, 0.3449, 0.947]]}, "definitions": "The barrier for holes is the channel's valence edge less the insulator's, and that for electrons is the insulator's conduction edge less the channel's. By our own rule, the glass's valence edge passes over one filled level for every 20 anions, which in oxides usually puts it 0.2 to 0.7 eV under the highest, and with nitrogen can put it further. Its conduction edge passes over up to as many empty levels that are spread over fewer than ten atoms.", "run_times": ["r²SCAN and HSE06 on the channel's crystal (4 atoms): 11 s on 16 vCPUs (Intel Xeon).", "melt, quench and vibrations of the glass with PET-MAD, 6 runs (145 atoms): 2,854 to 3,184 s each on 4 vCPUs (AMD EPYC).", "r²SCAN relaxation of the glass in the DFT code, 6 runs (145 atoms): 162 to 1,066 s each on 16 vCPUs (Intel Xeon).", "levels of the glass in the DFT code, once with HSE06 and twice with dielectric-dependent PBE0, 6 runs (145 atoms): 240 to 420 s each on 16 vCPUs (Intel Xeon).", "melt and quench of the insulator on the channel with PET-MAD, 10 runs (320 atoms): 1,504 to 1,924 s each on 16 vCPUs (AMD EPYC).", "r²SCAN relaxation of the stack in the DFT code, 10 runs (410 atoms): 298 to 1,055 s each on 16 vCPUs (Intel Xeon)."]}